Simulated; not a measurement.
{"subject": "Diffusion of one In adatom on Si(100)-(2×1), with one Cl on each dimer atom", "series": ["Adatoms on Si(100)-(2×1), with one Cl on each dimer atom, in which the adatom changes"], "substrate": "The cell has Cl₈H₁₆Si₅₆ and one adatom, in 10.87 × 10.87 Å at 90°, and is 26.4 Å high. The slab was cut from the bulk crystal, with 7 atomic layers and an H-capped back. The lowest 2 layers and their H are held. Its lattice constants are r²SCAN+rVV10's. The clean slab was relaxed in each semilocal method, also from one random shake, which found nothing lower by over 0.02 eV.", "method": {"r²SCAN+rVV10": "Plane-wave PAW in the DFT code, with a cutoff of 510 eV (the middle of a smooth one), 2 × 2 k-points shifted off Γ, Gaussian smearing of 0.01 eV extrapolated to zero, and a dipole correction. Spin is collinear, with a free moment. Each site and saddle is converged to 0.03 eV/Å on DFT's own forces, and each saddle's DFT curvature along its path is negative or nearly zero, unless a doubt says otherwise. Forces had an SCF tolerance of 1e-6 eV an atom, which is looser than the default. Each energy had the default, and the program's search for lower electronic states.", "rev-vdW-DF2": "Converged in the same way in the same cell, with a cutoff of 510 eV. Its points began at r²SCAN+rVV10's, and it had no search of its own for other sites or paths.", "PBEsol": "Converged in the same way in the same cell, with a cutoff of 510 eV. r²SCAN+rVV10's points didn't give its barriers, so it had a search of its own, from those paths.", "HSE06+D3(BJ)": "Single points on r²SCAN+rVV10's structures, at 510 eV, with the search for lower electronic states. D3 has its published weights, under which its coefficients can jump along a path, so the barriers are HSE06's without it. Only each route's highest saddle was repeated.", "search": "The learned potential PET-MAD-S v1.6.0, corrected to this case's 24 r²SCAN+rVV10 points, proposed the structures. From 14 unlike places it found 3 sites and traced 2 paths between sites. Exchange with the surface's atoms isn't covered. Every energy here is DFT's, but which sites a saddle joins, and the stability of each point in other directions, rest on that corrected potential. Two uncorrected potentials also relaxed starts on and between the surface's caps. DFT tried 4 proposals of theirs, which gave no site under the lowest until then. One more round let routes stop at minima beneath the surface that lie above the lowest site, and gave no clearly lower route on the corrected potential.", "left_out": "The energies have no zero-point or thermal part, and no spin–orbit coupling. The cell is neutral, and the surface has no defects but those named."}, "known_errors": ["Against 87 measured barriers on flat faces, mostly of metals, r²SCAN+rVV10's median error is 26% (0.08 eV), more often too high than too low, which misses our mark of 20%. Between cases that share an adatom or a substrate and differ by over 0.1 eV, it has the right order in 169 of 186 pairs, with a mean error of 47% of the mean difference. The measurements have errors too, and those of different laboratories sometimes differ severalfold. Only 9 of them aren't on metals (Ge(001), Si(001), TiO2(110), graphene), and there the median error is 31% (0.09 eV), or 26% in PBEsol.", "Against 26 measured adsorption energies of metal atoms, nearly all on metals, r²SCAN+rVV10's median error is 26% (0.53 eV; always guessing the measured median gives 15%), and it binds too strongly in 21. That misses our mark of 10%.", "A harder search from other starts, begun on another potential, was made for 19 random cases of this sort (4 slower ones, on the less symmetric faces above all, had not ended, and may do worse). It changed 1 of 18 barriers by over 0.03 eV (+0.12 eV), and 3 more had a value in only one of the searches. Rearranged structures are only met by chance, and it met one over 0.1 eV below the usual search's lowest in 4 of those cases. In one its lowest site was 0.1 eV (3%) lower.", "Thicker or wider slabs of this sort weren't tried with an adatom."], "meanings": "An adsorption energy is from the clean slab and the free atom, and is negative where the atom binds. A barrier for hopping is the highest saddle on the lowest route that was found from the adatom's lowest site to a copy of it, less that site's energy. A structure counts as rearranged, and not as a site, if an atom of the slab has left its place, or if the adatom lies over 2 Å below where it would touch the slab from above (by covalent radii). The capping Cl isn't counted in that height, so a site may lie between the caps or under them. At a site no such Cl has come off the slab.", "doubts": ["Some of these results are doubtful; see the notes after them."], "energies_eV": {"barrier for hopping, in the easiest direction": {"r²SCAN+rVV10": 0.346, "rev-vdW-DF2": 0.304, "PBEsol": 0.444, "HSE06": 0.279}, "barrier for hopping, in any other direction": {"r²SCAN+rVV10": 0.385, "rev-vdW-DF2": 0.344, "PBEsol": 0.444, "HSE06": 0.322}, "adsorption energy": {"r²SCAN+rVV10": -1.721, "rev-vdW-DF2": -1.742, "PBEsol": -2.012, "HSE06+D3(BJ)": -1.805}}, "agreement_between_methods": ["The barrier for hopping spans 0.165 eV among these 4 methods, or 48% of their mean size.", "The adsorption energy spans 0.291 eV among these 4 methods, or 16% of their mean size.", "They agree on the sign of each energy that more than one of them gives."], "rates_per_second": {"about": "At 25, 100, 250 and 400 °C, for crossing one copy of that saddle from the site that its barrier counts from, by transition-state theory with no tunnelling or recrossing. Every method takes r²SCAN+rVV10's prefactors, which treat the adatom alone, on a held slab, as a quantum harmonic oscillator. The prefactors haven't been checked against measurements, and an error of 0.1 eV in a barrier changes a rate 49-fold at 25 °C and 5.6-fold at 400 °C.", "hopping, in the easiest direction": {"prefactor": "8.7e11, 8.7e11, 8.7e11, 8.7e11 (from vibrations of 1.6, 1.6 and 2.2 THz at the site, and 2.2 and 2.9 THz across the saddle)", "r²SCAN+rVV10": "1.2e6, 1.8e7, 4.0e8, 2.2e9", "rev-vdW-DF2": "6.3e6, 6.8e7, 1.0e9, 4.6e9", "PBEsol": "2.7e4, 8.8e5, 4.6e7, 4.1e8", "HSE06": "1.7e7, 1.5e8, 1.8e9, 7.1e9", "fastest_over_slowest": "6.2e2, 1.7e2, 39, 17"}, "hopping, in any other direction": {"prefactor": "8.9e11, 8.9e11, 8.9e11, 8.9e11 (from vibrations of 1.6, 1.6 and 2.2 THz at the site, and 2.3 and 2.7 THz across the saddle)", "r²SCAN+rVV10": "2.8e5, 5.6e6, 1.7e8, 1.2e9", "rev-vdW-DF2": "1.4e6, 2.0e7, 4.3e8, 2.4e9", "PBEsol": "2.8e4, 9.0e5, 4.7e7, 4.2e8", "HSE06": "3.2e6, 4.0e7, 7.1e8, 3.5e9", "fastest_over_slowest": "1.2e2, 44, 15, 8.2"}}, "routes_in_r²SCAN+rVV10": {"barrier for hopping, in the easiest direction": "The route runs along the dimer rows. On the corrected potential the route has 1 move, of 3.8 Å, and advances by (-2.7, -2.7) Å.", "barrier for hopping, in any other direction": "The route runs across the dimer rows. On the corrected potential the route has 2 moves, of 3.9 and 3.9 Å, and advances by (5.4, -5.4) Å."}, "sites_and_saddles_in_r²SCAN+rVV10": {"lowest site": {"nearest_neighbours_A": "4 Cl at 3.03", "height_over_the_clean_slab's_outermost_atom_A": 1.42, "most_displaced_atom_of_the_slab": "Si, by 0.12 Å", "adatom's_Bader_charge_e": 0.78, "adatom's_Hirshfeld_moment_muB": 0.0, "atoms_around_the_adatom_A": "In 0.00 0.00 0.00; Cl -0.03 -2.65 -1.46; Cl -2.65 -0.03 -1.46; Cl 0.03 2.65 -1.46; Cl 2.65 0.02 -1.46; Si 0.52 2.20 -3.48; Si -2.20 -0.52 -3.48; Si 2.20 0.52 -3.48; Si -0.52 -2.20 -3.48"}, "saddle of the hop in the easiest direction": {"energy_over_the_lowest_site_eV": 0.346, "nearest_neighbours_A": "2 Cl at 2.76", "height_over_the_clean_slab's_outermost_atom_A": 1.89, "most_displaced_atom_of_the_slab": "Si, by 0.19 Å", "adatom's_Bader_charge_e": 0.78, "adatom's_Hirshfeld_moment_muB": 0.0, "adatom's_rough_share_of_the_motion_along_the_path": 0.97, "atoms_around_the_adatom_A": "In 0.00 0.00 0.00; Cl 1.36 -1.36 -1.97; Cl -1.37 1.36 -1.97; Si 0.83 -0.84 -4.02; Si -0.84 0.84 -4.02; Cl 4.01 1.34 -1.91; Cl 1.33 4.02 -1.91; Cl -1.34 -4.02 -1.91; Cl -4.03 -1.34 -1.91"}, "saddle of the hop in another direction": {"energy_over_the_lowest_site_eV": 0.385, "nearest_neighbours_A": "2 Cl at 2.76", "height_over_the_clean_slab's_outermost_atom_A": 1.74, "most_displaced_atom_of_the_slab": "Cl, by 0.18 Å", "adatom's_Hirshfeld_moment_muB": 0.0, "adatom's_rough_share_of_the_motion_along_the_path": 0.96, "atoms_around_the_adatom_A": "In 0.00 0.00 0.00; Cl 1.36 1.54 -1.85; Cl -1.54 -1.36 -1.85; Si 0.71 2.03 -3.86; Si -2.03 -0.71 -3.85; Cl 3.93 -1.23 -1.76; Cl 1.23 -3.93 -1.76"}, "other site 1": {"energy_over_the_lowest_site_eV": 0.079, "nearest_neighbours_A": "4 Cl at 3.01, 2 Si at 3.20, 4 Si at 3.62", "height_over_the_clean_slab's_outermost_atom_A": -0.64, "most_displaced_atom_of_the_slab": "Cl, by 0.22 Å", "adatom's_Bader_charge_e": 0.78, "adatom's_Hirshfeld_moment_muB": 0.0, "atoms_around_the_adatom_A": "In 0.00 0.00 0.00; Cl -2.94 0.03 0.65; Cl -0.03 2.94 0.65; Cl 2.94 -0.03 0.65; Cl 0.03 -2.94 0.65; Si 1.42 -1.42 -2.48; Si -1.42 1.42 -2.48; Si 3.30 -0.53 -1.37; Si -0.53 3.30 -1.37; Si -3.30 0.53 -1.38; Si 0.53 -3.30 -1.37; Si 0.00 0.00 -3.78"}}, "in_the_other_searches": {"PBEsol": {"lowest site": {"nearest_neighbours_A": "1 Cl at 2.99, 3 Cl at 3.00, 2 Si at 3.12, 4 Si at 3.58, 1 Si at 3.68", "size_of_the_adatom's_moment_muB": 0.0}, "saddle of the easiest hop": {"nearest_neighbours_A": "2 Cl at 2.75", "size_of_the_adatom's_moment_muB": 0.0}}}, "clean_surface": {"band_edges_on_a_Γ_centred_2x2_mesh_from_the_vacuum_eV": {"r²SCAN+rVV10": [-6.15, -4.9], "HSE06+D3(BJ)": [-6.49, -4.8]}, "the_same_at_the_k_points_of_the_adatom's_runs,_which_can_miss_the_edges": {"r²SCAN+rVV10": [-6.22, -4.71], "HSE06+D3(BJ)": [-6.55, -4.6]}}, "free_atom": {"moment_muB": {"r²SCAN+rVV10": 1.0, "rev-vdW-DF2": 1.0, "PBEsol": 1.0, "HSE06+D3(BJ)": 1.0}}, "notes_on_the_results": {"doubts": ["In r²SCAN+rVV10 the lowest site, saddle of the hop in the easiest direction, saddle of the hop in another direction and other site 1 have partly filled or nearly touching levels, so the energy and moment there may depend on the cell and the k-mesh, and no polaron was sought.", "In HSE06+D3(BJ) the lowest site, saddle of the hop in the easiest direction and saddle of the hop in another direction have partly filled or nearly touching levels, so the energy and moment there may depend on the cell and the k-mesh, and no polaron was sought."]}, "run_times": ["r²SCAN+rVV10 relaxation of a clean slab (80 atoms): 61 s on 16 vCPUs (AMD EPYC).", "search for sites and paths on the learned potential PET-MAD-S v1.6.0 (81 atoms): 91 s on 8 vCPUs (Intel Xeon).", "r²SCAN+rVV10 single points that steer the search in the DFT code, 12 runs (81 atoms): 39 to 156 s each on 16 vCPUs (AMD EPYC 9755, Intel Xeon, Intel Xeon 6975P-C).", "search for sites and paths on the learned potential PET-MAD-S v1.6.0, corrected to the DFT points so far, 7 runs (81 atoms): 110 to 290 s each on 8 vCPUs (AMD EPYC, Intel Xeon).", "r²SCAN+rVV10 points that settle a minimum, and its search for lower states, in the DFT code, 6 runs (81 atoms): 190 to 415 s each on 16 vCPUs (AMD EPYC, Intel Xeon).", "r²SCAN+rVV10 points that settle a saddle, and its search for lower states, in the DFT code, 2 runs (81 atoms): 193 to 292 s each on 16 vCPUs (AMD EPYC).", "search for sites between the caps, on the learned potential PET-MAD-S v1.6.0 (81 atoms): 62 s on 16 vCPUs (Intel Xeon).", "search for sites between the caps, on the learned potential PET-OMat-S v1.0.0 (81 atoms): 59 s on 16 vCPUs (Intel Xeon).", "r²SCAN+rVV10 single point of a clean slab, with the search for lower states, in the DFT code (80 atoms): 48 s on 16 vCPUs (AMD EPYC).", "r²SCAN+rVV10 states of a free atom in the DFT code (1 atoms): 201 s on 8 vCPUs (AMD EPYC).", "r²SCAN+rVV10 single point of a clean slab, for its band edges, in the DFT code (80 atoms): 9 s on one H200.", "r²SCAN+rVV10 single points for the adatom's vibrations in the DFT code, 3 runs (81 atoms): 98 to 119 s each on 16 vCPUs (AMD EPYC 9755).", "rev-vdW-DF2 relaxation of a clean slab, 2 runs (80 atoms): 29 to 65 s each on 16 vCPUs (AMD EPYC).", "rev-vdW-DF2 single point of a clean slab, with the search for lower states, in the DFT code (80 atoms): 61 s on 16 vCPUs (AMD EPYC).", "rev-vdW-DF2 states of a free atom in the DFT code (1 atoms): 142 s on 8 vCPUs (AMD EPYC).", "rev-vdW-DF2 points that settle a minimum, and its search for lower states, in the DFT code, 2 runs (81 atoms): 97 to 101 s each on 16 vCPUs (AMD EPYC).", "rev-vdW-DF2 points that settle a saddle, and its search for lower states, in the DFT code, 2 runs (81 atoms): 295 to 365 s each on 16 vCPUs (Intel Xeon).", "PBEsol relaxation of a clean slab, 2 runs (80 atoms): 17 to 48 s each on 16 vCPUs (AMD EPYC).", "PBEsol single point of a clean slab, with the search for lower states, in the DFT code (80 atoms): 51 s on 16 vCPUs (AMD EPYC).", "PBEsol states of a free atom in the DFT code (1 atoms): 118 s on 8 vCPUs (AMD EPYC).", "PBEsol points that settle a minimum, and its search for lower states, in the DFT code, 2 runs (81 atoms): 80 to 242 s each on 16 vCPUs (AMD EPYC, Intel Xeon).", "PBEsol points that settle a saddle, and its search for lower states, in the DFT code, 2 runs (81 atoms): 234 to 264 s each on 16 vCPUs (Intel Xeon).", "PBEsol single points that steer the search in the DFT code, 6 runs (81 atoms): 29 to 122 s each on 16 vCPUs (AMD EPYC 9755, Intel Xeon Platinum 8488C).", "HSE06+D3(BJ) single point of a clean slab, with the search for lower states, in the DFT code (80 atoms): 27 s on one H200.", "HSE06+D3(BJ) states of a free atom in the DFT code (1 atoms): 234 s on 8 vCPUs (AMD EPYC).", "HSE06+D3(BJ) single point of a clean slab, for its band edges, in the DFT code (80 atoms): 8 s on one H200.", "HSE06+D3(BJ) single points, with the search for lower states, in the DFT code (81 atoms): 1,008 s on 32 vCPUs (Intel Xeon)."]}